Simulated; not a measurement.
{"material": "amorphous Al₆₁Y₃₉ oxide", "family": "amorphous high-κ oxides", "design": {"base": "Al", "second": "Y", "second_percent": 39, "third": null, "third_percent": 0, "fourth": null, "fourth_percent": 0, "nitrogen": 0}, "nominal_atomic_percent": {"Al": 24.4, "O": 60.0, "Y": 15.6}, "method": "One cell of this glass, which learned potentials quenched from the melt and DFT then relaxed. One cell's values scatter about the glass's. Springs kept the hot anions from pairing. So fast a quench leaves more disorder than a real glass has, and the composition may really crystallise or unmix. VASP then calculated the cells in r²SCAN+rVV10 at one k-point, without spin. A cell counts as relaxed if no force is over 0.15 eV/Å. A learned potential proposes how the ions follow a strain or a field, and directions in which it slides are pinned. That can leave one cell's modulus a fifth too high. The moduli are Voigt's averages, an upper bound. Neighbours are counted within 1.32 times the cation's usual distance to its three nearest anions, and their means are over the cations. The mean bond length averages each kind of bond's median. The formation energy is from the elements' crystals and molecules, whose runs had their own cutoff and k-meshes, with no correction. The electrons' responses are plain r²SCAN's. The spectrum is of independent electrons on a finer mesh, with the empty bands raised by HSE06's shift. Tauc's line is fitted where α is 30,000 to 200,000 per cm, and no gap is given where it ends well below the cells' lowest transitions. The index is at 633 nm, from ε∞ in a finite field, with that spectrum's dispersion.", "check_against_measurements": {"summary": "Against measurements on dense films and bulk glasses of oxides and oxynitrides, this method's mean error, and its root-mean-square error in a change, were: density 1% low and 5% (45 cases); Young's modulus 18% low and 21% (29 cases); index 1% high and 3% (34 cases); dielectric constant κ 3% low and 37% (76 cases); Tauc gap 13% low and 23% (31 cases, and 1 with no value). Over amorphous materials of all sorts, they were 1% high and 2% for 50 bond lengths, and 1% high and 13% for 53 coordination numbers. No formation energy or thermal conductivity was compared.", "properties": {"density": {"bar": "met", "least_change_taken_as_resolved": "12%"}, "Young's modulus": {"bar": "missed, with an error in a change of 21% (23% among films), against a bar of 11% and 64% for predicting no change", "least_change_taken_as_resolved": "26%"}, "refractive index": {"bar": "missed, with an error in a change of 4.1% among films, against a bar of 3.5% and 19% for predicting no change", "least_change_taken_as_resolved": "7%"}, "dielectric constant κ": {"bar": "missed, with an error in a change of 37% (45% among films), against a bar of 15% and 90% for predicting no change", "least_change_taken_as_resolved": "57%"}, "Tauc gap": {"bar": "missed, with an error in a change of 23%, against a bar of 9% and 39% for predicting no change", "least_change_taken_as_resolved": "26%"}, "mean bond length": {"bar": "missed, with an error in a change of 2.7% among films, against a bar of 2% and 22% for predicting no change", "least_change_taken_as_resolved": "4%"}, "mean coordination number": {"bar": "missed, with an error in a change of 13% (15% among films), against a bar of 10% and 69% for predicting no change", "least_change_taken_as_resolved": "17%"}}}, "atoms_in_the_cell": {"Al": 24, "O": 60, "Y": 16}, "density_g_per_cm3": 4.043, "youngs_modulus_gpa": 117.289, "mean_coordination": 5.3, "mean_bond_length_angstrom": 2.039, "formation_energy_ev_per_atom": -3.489, "static_dielectric_constant": 13.902, "refractive_index": 1.805, "tauc_gap_ev": 5.643, "bulk_modulus_gpa": 115.028, "shear_modulus_gpa": 44.092, "electronic_dielectric_constant": 3.189, "hse06_gap_between_levels_at_gamma_ev": 5.335, "failures": [], "structure_from_the_learned_potential": {"cubic_cell_side_angstrom": 10.763, "positions_angstrom": {"Al": [[6.956, 5.079, 1.047], [0.806, 2.464, 10.501], [10.31, 1.27, 3.133], [6.307, 0.985, 10.19], [9.51, 5.019, 10.068], [1.695, 10.175, 0.364], [9.527, 0.446, 10.098], [7.262, 0.738, 4.322], [9.902, 9.614, 1.67], [4.646, 2.746, 4.453], [10.503, 9.319, 4.826], [9.399, 6.512, 2.044], [1.807, 7.48, 6.418], [2.501, 1.747, 2.271], [0.586, 5.121, 7.283], [4.055, 5.888, 4.301], [6.504, 4.12, 9.061], [9.317, 7.549, 7.914], [5.745, 2.811, 2.079], [7.879, 5.081, 6.48], [2.09, 2.678, 7.566], [9.857, 6.453, 5.106], [7.076, 9.568, 6.864], [8.91, 2.385, 1.032]], "O": [[4.38, 0.826, 9.36], [5.123, 7.19, 3.744], [3.496, 6.773, 5.784], [8.042, 1.296, 10.548], [4.167, 1.351, 5.332], [0.071, 10.687, 5.909], [9.214, 6.885, 9.558], [8.359, 3.468, 6.059], [4.655, 4.392, 4.952], [8.054, 8.777, 8.076], [1.915, 2.882, 9.288], [0.69, 3.393, 6.783], [1.894, 2.917, 1.095], [2.029, 9.199, 9.712], [2.26, 0.984, 7.218], [0.061, 5.04, 8.944], [9.459, 9.564, 10.653], [9.988, 3.194, 10.613], [5.329, 4.441, 1.482], [0.662, 0.677, 10.312], [1.33, 1.399, 3.523], [2.187, 6.067, 0.55], [6.663, 10.158, 3.363], [8.825, 8.166, 1.959], [8.88, 1.513, 4.216], [7.5, 3.197, 1.718], [3.749, 3.288, 7.564], [5.446, 1.574, 0.881], [6.526, 6.752, 0.559], [9.289, 8.122, 5.052], [3.608, 9.717, 3.74], [7.942, 5.631, 2.387], [6.122, 9.953, 10.493], [7.405, 0.415, 6.102], [9.766, 0.821, 1.467], [5.397, 9.933, 7.356], [6.531, 5.032, 7.56], [3.986, 2.495, 2.833], [4.521, 7.218, 9.046], [0.696, 6.124, 5.805], [10.19, 10.174, 3.353], [6.325, 2.32, 3.843], [10.293, 5.76, 0.762], [2.048, 6.162, 7.879], [6.297, 2.377, 8.932], [10.075, 3.085, 2.563], [0.856, 9.045, 1.428], [10.397, 6.05, 3.402], [0.211, 8.132, 7.695], [9.739, 0.661, 8.369], [6.656, 8.351, 5.707], [7.756, 4.603, 10.209], [3.895, 8.479, 1.104], [4.902, 4.622, 9.645], [2.869, 0.37, 1.257], [9.276, 6.043, 6.976], [2.723, 9.059, 6.908], [1.337, 8.544, 4.776], [2.706, 5.886, 3.194], [8.074, 5.777, 4.863]], "Y": [[9.459, 1.669, 6.504], [4.991, 1.399, 7.343], [8.342, 3.794, 3.77], [4.209, 5.517, 7.608], [7.667, 8.312, 10.37], [1.127, 4.836, 2.101], [4.927, 10.204, 1.883], [4.381, 6.392, 0.338], [3.884, 2.787, 10.205], [2.404, 8.068, 2.751], [0.879, 10.225, 8.058], [4.559, 8.69, 5.488], [0.956, 6.962, 9.785], [2.253, 0.125, 5.163], [4.187, 9.3, 9.123], [7.269, 7.712, 3.77]]}}, "structure_relaxed_by_dft": {"cubic_cell_side_angstrom": 10.756, "positions_angstrom": {"Al": [[6.954, 5.076, 1.06], [0.806, 2.465, 10.49], [10.303, 1.269, 3.121], [6.297, 0.982, 10.189], [9.5, 5.027, 10.059], [1.693, 10.157, 0.366], [9.522, 0.454, 10.097], [7.259, 0.739, 4.321], [9.891, 9.612, 1.66], [4.641, 2.733, 4.459], [10.493, 9.319, 4.817], [9.402, 6.524, 2.034], [1.793, 7.475, 6.41], [2.499, 1.743, 2.265], [0.595, 5.108, 7.272], [4.047, 5.876, 4.3], [6.5, 4.127, 9.059], [9.309, 7.546, 7.909], [5.734, 2.809, 2.083], [7.87, 5.086, 6.471], [2.103, 2.674, 7.556], [9.845, 6.461, 5.1], [7.07, 9.555, 6.854], [8.898, 2.39, 1.031]], "O": [[4.392, 0.818, 9.363], [5.107, 7.182, 3.729], [3.483, 6.765, 5.776], [8.029, 1.297, 10.546], [4.171, 1.336, 5.337], [0.074, 10.678, 5.908], [9.198, 6.879, 9.551], [8.367, 3.473, 6.061], [4.65, 4.383, 4.955], [8.055, 8.779, 8.067], [1.908, 2.889, 9.272], [0.711, 3.387, 6.76], [1.9, 2.912, 1.087], [2.018, 9.179, 9.707], [2.27, 0.977, 7.229], [0.043, 5.033, 8.92], [9.465, 9.558, 10.631], [9.98, 3.192, 10.603], [5.328, 4.447, 1.509], [0.67, 0.677, 10.314], [1.325, 1.404, 3.517], [2.189, 6.038, 0.538], [6.664, 10.148, 3.358], [8.806, 8.172, 1.94], [8.878, 1.508, 4.211], [7.487, 3.192, 1.721], [3.765, 3.282, 7.569], [5.435, 1.574, 0.885], [6.523, 6.76, 0.587], [9.277, 8.13, 5.049], [3.601, 9.712, 3.738], [7.962, 5.62, 2.382], [6.123, 9.945, 10.492], [7.395, 0.414, 6.098], [9.753, 0.815, 1.454], [5.395, 9.918, 7.353], [6.526, 5.036, 7.556], [3.982, 2.482, 2.84], [4.513, 7.208, 9.047], [0.687, 6.114, 5.799], [10.186, 10.17, 3.344], [6.321, 2.307, 3.846], [10.291, 5.76, 0.756], [2.047, 6.149, 7.873], [6.294, 2.383, 8.934], [10.065, 3.081, 2.555], [0.849, 9.029, 1.427], [10.41, 6.096, 3.393], [0.216, 8.114, 7.679], [9.742, 0.679, 8.367], [6.646, 8.33, 5.705], [7.749, 4.606, 10.213], [3.871, 8.484, 1.088], [4.904, 4.623, 9.656], [2.865, 0.362, 1.256], [9.258, 6.057, 6.959], [2.713, 9.057, 6.9], [1.328, 8.532, 4.776], [2.701, 5.881, 3.192], [8.066, 5.774, 4.849]], "Y": [[9.469, 1.676, 6.501], [5.005, 1.389, 7.344], [8.339, 3.787, 3.765], [4.204, 5.518, 7.611], [7.663, 8.31, 10.367], [1.125, 4.829, 2.102], [4.921, 10.197, 1.885], [4.378, 6.39, 0.361], [3.881, 2.782, 10.189], [2.397, 8.059, 2.76], [0.88, 10.214, 8.052], [4.552, 8.681, 5.488], [0.973, 6.959, 9.774], [2.256, 0.124, 5.169], [4.182, 9.293, 9.126], [7.255, 7.71, 3.755]]}}, "run_times": ["melt and quench on the learned potential PET-MAD-S 1.6 (with VASP's single points, to correct its pressure), 6 runs (100 atoms): 3,763 to 6,530 s each on 4 vCPUs (AMD EPYC, Intel Xeon).", "r²SCAN+rVV10 relaxation in VASP, 6 runs (100 atoms): 234 to 1,142 s each on 16 vCPUs (AMD EPYC, Intel Xeon).", "r²SCAN response to a field in VASP, 4 runs (100 atoms): 1,456 to 3,495 s each on 16 vCPUs (AMD EPYC).", "r²SCAN+rVV10 force constants in VASP, 4 runs (100 atoms): 357 to 605 s each on 16 vCPUs (AMD EPYC, Intel Xeon).", "r²SCAN+rVV10 elastic constants in VASP, 6 runs (100 atoms): 627 to 1,098 s each on 16 vCPUs (AMD EPYC, Intel Xeon).", "HSE06 levels in VASP, 4 runs (100 atoms): 202 to 287 s each on 16 vCPUs (AMD EPYC).", "r²SCAN optical spectrum in VASP, 4 runs (100 atoms): 446 to 1,291 s each on 16 vCPUs (AMD EPYC)."]}